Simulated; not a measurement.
{"formula": "BaMgZn4Al2", "space_group": "R-3m", "property": "plasma frequency and Fermi velocity", "method": {"name": "r²SCAN", "program": "The DFT code and BoltzTraP2 26.3.1", "known_error": "In our tests on 28 metals, its plasma frequencies missed the measured ones by 13% in the median and were mostly too high, most of all in the magnets Fe and FeSn, at 1.7 and 2.6 times the measured."}, "notes": ["BoltzTraP2 interpolated the bands from 362 irreducible k-points. The sums over the Fermi surface are at 300 K, without spin–orbit coupling. The plasma frequency is Drude's, unscreened. All electrons are taken to have one mean free path λ, which isn't calculated. Correlations that make electrons heavier are left out."], "values": {"plasma_frequency_eV": 5.16, "rms_fermi_velocity_1e5_m_per_s": 7.92, "resistivity_times_mean_free_path_1e-16_ohm_m2": 15.6, "lowest_plasma_frequency_eV": 3.21, "highest_plasma_frequency_eV": 5.9, "resistivity_times_mean_free_path_along_best_axis_1e-16_ohm_m2": 12.3, "resistivity_times_mean_free_path_along_worst_axis_1e-16_ohm_m2": 32.9}, "structure": {"cell": {"a": 4.369, "c": 30.17}, "sites": [["Ba", "3a", 0, 0, 0], ["Mg", "3b", 0, 0, 0.5], ["Zn", "6c", 0, 0, 0.1231], ["Zn", "6c", 0, 0, 0.4089], ["Al", "6c", 0, 0, 0.2323]], "relaxed_in": "r²SCAN", "starting_structure": "a calculated one from the Alexandria database"}, "ground_state": {"method": "r²SCAN", "program": "dft", "energy_above_hull_meV_per_atom": 110, "magnetic_order": "none"}, "notes_on_the_results": {"notes": ["The plasma frequency is 5.90 eV in the ab plane and 3.21 along c, with a root mean square of 5.16. On their own k-mesh, these sums have 0.34 states per eV and atom at the Fermi level.", "The resistivity times λ is 12.3 × 10⁻¹⁶ Ω m² in the ab plane and 32.9 along c, with a harmonic mean of 15.6."]}, "run_times": {"this_property": ["r²SCAN single point with band energies (8 atoms, 338 k-points, bands at 60 k-points): 13 s on 4 vCPUs (Intel Xeon).", "r²SCAN single point with band energies, 4 runs (8 atoms, 338 k-points): from 11 s (bands at 144 k-points) to 30 s (bands at 320 k-points) on 16 vCPUs (Intel Xeon), summing to 75 s.", "BoltzTraP2, band interpolation and Boltzmann transport, 3 runs (8 atoms, 7 bands): from 10 s (144 irreducible k-points) to 16 s (362 irreducible k-points) on 4 vCPUs (AMD EPYC), summing to 38 s.", "Together these used 23 vCPU-minutes."]}}